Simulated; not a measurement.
{"kind": "a ferroelectric domain wall in a random alloy", "material": "Al₀.₈₃₃Ga₀.₁₆₇N", "phase": "wurtzite (P6₃mc), whose non-polar parent has flat hexagonal layers. That phase is assumed, and needn't be the stable one, nor switch in practice", "condition": "on its own relaxed lattice", "wall": "180° wall on (11-20), the armchair inversion boundary", "method": "Plane-wave PAW DFT at 0 K, with no applied field and no zero-point energy, in the DFT code, whose builds are named with the runs below. The main method is r²SCAN+rVV10, on whose forces the structures were relaxed. The periodic cell has 240 sites and two walls, and is 23 Å long. It holds one random arrangement (number 1), with the guests spread evenly over the planes, and its lattice is the single domain's, relaxed in the host's shape. The wall's energy is the mean of four walls, from two cells in which the domains have changed places, so that the alloy's local preference for either domain cancels. One wall was then put at four places, 1.6 Å apart, which climbing elastic bands join, with the wall held flat, so that all the rows of atoms in one plane reverse together. A wall that moves row by row meets lower barriers. The learned potential PET-MAD proposed starts and steps. It relaxed 6 shaken copies of each single domain, 11 of each place of the wall and several starting paths for each band, and DFT tried the lowest. A copy of a single domain in which a row had reversed wasn't counted, though in a rich alloy one can be lower. The values in r²SCAN, PBEsol, LDA and HSE06 are single points on the main method's structures, stretched as each one's lattice of the pure host is, which tend to agree better than separate relaxations would. In a rich alloy the pure host's stretch leaves the other methods under stress. The DFT code's energies are on a shifted 2×2×1 k-mesh, at a cutoff of 540 eV (510 in HSE06). Its search for lower electronic states was on for each of those points, which were closed shells, without spin.", "numerical_checks": "One arrangement in a small cell is only a sample. Along one series of AlScN the wall's energy strayed from a smooth trend by up to about 20%. Barriers hold only for the cell that is named, since in AlN eight lone defects' effects on one changed by 100% of their mean size, on average, in a cell of twice the area.", "series": ["The 180° wall on (11-20), the armchair inversion boundary, in AlN alloyed with Ga, in arrangement 1, changing the share of its Al that is replaced", "The 180° wall on (11-20), the armchair inversion boundary, in AlN with about 17% of its Al replaced, in arrangement 1, changing the guests"], "lab_check": "No measured barrier or binding energy was found, nor any directly measured wall energy, so those are unchecked. The main method met five of six marks on walls' structure and gap, which were set beforehand. At GaN's (10-10) wall one domain's Ga layers lie 7.5 pm along c from the other's N layers, against a measured 8 ± 1 (7% less), and the wall expands by 4.7 pm, against 0 ± 4, which is the miss (1.7% of the planes' spacing; Labat et al., doi:10.1021/acsnano.5b03857). That plane is lower than (11-20), as is seen. The gap there is unchanged within 0.4%, where luminescence suggests a fall of 0.55% (arXiv:1607.04036). That met its mark only barely, so small changes of a gap shouldn't be trusted. In GaN with 31% Sc, the steps between facing columns are 2% larger for the metals, and 15% smaller for N, than those imaged in a film that its authors modelled at that share (arXiv:2312.08645).", "wall_energy_mJ_per_m2": {"r²SCAN+rVV10": 316, "r²SCAN": 300, "PBEsol": 308, "LDA": 325, "HSE06": 303}, "mean_barrier_of_the_three_steps_in_both_directions_mJ_per_m2": {"r²SCAN+rVV10": 321, "r²SCAN": 321, "PBEsol": 294, "LDA": 310, "HSE06": 318}, "agreement": "The methods agree on the sign of the wall's energy, and span 8% of the largest value. The methods agree on the sign of the mean barrier to one step of the wall, and span 8% of the largest value.", "frame": "The wall lies in the xy plane, with the domain A above it and B below, and a step moves it upwards, so that B grows. From the non-polar parent, A's cations are shifted against its anions towards +x, and B's towards −x, and at a 90° wall both towards +z as well. A row is a line of atoms along x.", "steps": [{"band": 1, "cations_in_the_rows_that_reverse": {"Al": 7, "Ga": 1}, "barrier_upwards_and_downwards_eV": {"r²SCAN+rVV10": [2.24, 2.243], "r²SCAN": [2.247, 2.251], "PBEsol": [2.058, 2.059], "LDA": [2.135, 2.135], "HSE06": [2.22, 2.224]}}, {"band": 2, "cations_in_the_rows_that_reverse": {"Al": 6, "Ga": 2}, "barrier_upwards_and_downwards_eV": {"r²SCAN+rVV10": [2.035, 2.007], "r²SCAN": [2.04, 2.012], "PBEsol": [1.879, 1.85], "LDA": [1.953, 1.925], "HSE06": [2.024, 1.993]}}, {"band": 3, "cations_in_the_rows_that_reverse": {"Al": 7, "Ga": 1}, "barrier_upwards_and_downwards_eV": {"r²SCAN+rVV10": [2.239, 2.239], "r²SCAN": [2.246, 2.245], "PBEsol": [2.053, 2.055], "LDA": [2.128, 2.129], "HSE06": [2.215, 2.216]}}], "in_r²SCAN+rVV10": {"lattice_Å": {"a": 3.115, "c": 5.012}, "shift_between_the_domains_as_a_share_of_the_pure_host's": 1.018, "wall's_area_in_the_cell_Å2": 108.2, "pure_host's_wall_energy_mJ_per_m2": 299, "bonds_and_charges": {"about": "An ion's neighbours are the counter-ions within 1.27 times the mean of its three shortest bonds.", "in_a_single_domain": {"Al": {"ions_by_number_of_neighbours": {"4": 100}, "shortest_mean_longest_bond_Å": [1.873, 1.89, 1.908], "least_and_most_Bader_charge": [2.5, 2.5]}, "N": {"least_and_most_Bader_charge": [-2.5, -1.88]}, "Ga": {"ions_by_number_of_neighbours": {"4": 20}, "shortest_mean_longest_bond_Å": [1.924, 1.94, 1.958], "least_and_most_Bader_charge": [1.65, 1.67]}}, "within_2.9_Å_of_the_walls": {"Al": {"ions_by_number_of_neighbours": {"4": 54}, "shortest_mean_longest_bond_Å": [1.847, 1.883, 1.922], "least_and_most_Bader_charge": [2.5, 2.5]}, "N": {"least_and_most_Bader_charge": [-2.5, -1.88]}, "Ga": {"ions_by_number_of_neighbours": {"4": 10}, "shortest_mean_longest_bond_Å": [1.888, 1.934, 1.993], "least_and_most_Bader_charge": [1.66, 1.67]}}}}, "gap_on_the_k-mesh,_which_misses_Γ,_in_a_single_domain_and_with_the_walls_eV": {"r²SCAN+rVV10": [5.03, 4.92], "HSE06": [5.84, 5.73]}, "structure_in_r²SCAN+rVV10": {"about": "The atoms within 2.9 Å of the plane where the domains were joined, in Å.", "cell": [[10.024, 0.0, 0.0], [0.0, 10.79, 0.0], [-0.003, 2.698, 23.44]], "atoms": ["Al -0.276 4.411 -2.356", "Al 2.200 6.205 -2.338", "N 0.312 6.206 -2.349", "N 2.776 4.410 -2.355", "Al -0.280 9.806 -2.348", "Al 2.210 0.813 -2.354", "N 0.320 0.806 -2.367", "N 2.778 9.809 -2.356", "Ga 4.724 4.411 -2.368", "Al 7.259 6.205 -2.347", "N 5.373 6.225 -2.319", "N 7.854 4.416 -2.368", "Ga 4.724 9.804 -2.364", "Al 7.266 0.809 -2.368", "N 5.378 0.827 -2.404", "N 7.848 9.803 -2.350", "Al -0.245 1.734 -0.831", "Al 2.214 3.491 -0.814", "N 0.304 3.511 -0.816", "N 2.760 1.715 -0.809", "Al -0.265 7.130 -0.820", "Al 2.225 8.877 -0.825", "N 0.311 8.896 -0.822", "N 2.810 7.112 -0.820", "Ga 4.752 1.721 -0.829", "Al 7.289 3.499 -0.827", "N 5.385 3.500 -0.821", "N 7.870 1.739 -0.864", "Al 4.727 7.130 -0.819", "Al 7.250 8.872 -0.830", "N 5.336 8.873 -0.799", "N 7.848 7.113 -0.820", "Al 0.423 9.817 0.817", "Al 2.891 0.780 0.829", "N -0.099 0.808 0.809", "N 2.336 9.794 0.816", "Al 0.406 4.435 0.827", "Al 2.906 6.188 0.826", "N -0.155 6.206 0.822", "N 2.327 4.421 0.823", "Al 5.424 9.799 0.832", "Ga 7.935 0.787 0.822", "N 4.802 0.748 0.836", "N 7.334 9.775 0.819", "Ga 5.430 4.448 0.850", "Al 7.952 6.194 0.820", "N 4.816 6.244 0.831", "N 7.423 4.416 0.819", "Al 0.441 7.107 2.348", "Al 2.945 8.896 2.340", "N -0.199 8.877 2.316", "N 2.333 7.111 2.361", "Al 0.436 1.721 2.355", "Al 2.907 3.508 2.356", "N -0.162 3.512 2.365", "N 2.329 1.714 2.366", "Al 5.430 7.113 2.362", "Al 7.940 8.898 2.348", "N 4.837 8.898 2.367", "N 7.319 7.122 2.321", "Ga 5.432 1.707 2.374", "Al 7.970 3.513 2.360", "N 4.790 3.525 2.403", "N 7.372 1.735 2.394"]}, "run_times": ["r²SCAN+rVV10 relaxation of the unit cell, with starts or steps proposed by the learned potential PET-MAD, and its Berry phases (4 atoms): 26 s on 8 vCPUs (AMD EPYC).", "r²SCAN+rVV10 relaxations and elastic bands of a clean wall in the DFT code, with starts or steps proposed by the learned potential PET-MAD (60 atoms): 322 s on 8 vCPUs (AMD EPYC).", "r²SCAN+rVV10 single points, with a search for lower electronic states (60 atoms): 61 s on 8 vCPUs (AMD EPYC).", "r²SCAN+rVV10 relaxations of the alloy's two single domains, in the DFT code, with starts or steps proposed by the learned potential PET-MAD (240 atoms): 350 s on 16 vCPUs (AMD EPYC).", "r²SCAN+rVV10 relaxations of the alloy with the wall at one place, in the DFT code, with starts or steps proposed by the learned potential PET-MAD, 5 runs (240 atoms): 233 to 285 s each on 16 vCPUs (AMD EPYC).", "r²SCAN+rVV10 elastic bands of one step of the wall, in the DFT code, with starts or steps proposed by the learned potential PET-MAD, 3 runs (240 atoms): 1,340 to 1,353 s each on 16 vCPUs (AMD EPYC).", "r²SCAN+rVV10 single points, with a search for lower electronic states (240 atoms): 611 s on 16 vCPUs (AMD EPYC).", "r²SCAN relaxation of the unit cell, with starts or steps proposed by the learned potential PET-MAD, and its Berry phases (4 atoms): 22 s on 8 vCPUs (AMD EPYC).", "r²SCAN single points, with a search for lower electronic states (240 atoms): 466 s on 16 vCPUs (AMD EPYC).", "PBEsol relaxation of the unit cell, with starts or steps proposed by the learned potential PET-MAD, and its Berry phases (4 atoms): 20 s on 8 vCPUs (AMD EPYC).", "PBEsol single points, with a search for lower electronic states (240 atoms): 306 s on 16 vCPUs (AMD EPYC).", "LDA relaxation of the unit cell, with starts or steps proposed by the learned potential PET-MAD, and its Berry phases (4 atoms): 17 s on 8 vCPUs (AMD EPYC).", "LDA single points, with a search for lower electronic states (240 atoms): 361 s on 16 vCPUs (AMD EPYC).", "HSE06 relaxation of the unit cell, with starts or steps proposed by the learned potential PET-MAD (4 atoms): 19 s on 8 vCPUs (AMD EPYC).", "HSE06 single points, with a search for lower electronic states (240 atoms): 160 s on one H200."]}